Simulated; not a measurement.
{"formula": "Sc3CrO6", "space_group": "R-3", "property": "infrared spectrum", "method": {"name": "r²SCAN+U (U = 1 eV on Cr), from the harmonic vibrations at Γ and the Born charges, with those charges from Berry phases, and with the electronic permittivity in HSE06", "program": "dft", "known_error": "In our tests of r²SCAN on 200 measured infrared and Raman lines of 41 crystals, half of the frequencies were within 1.6% and nine in ten within 7%, soft ones worst, but no intensity was compared with a measurement; none of those tests was on a magnet."}, "notes": ["In our tests HSE06's electronic permittivity was 5% below the measured one in MnO, and 7 to 25% below PBEsol+U's in four oxides.", "By symmetry, the optical modes are 9Ag + 9Eg, seen in Raman spectra alone; and 10Au + 10Eu, seen in infrared spectra alone.", "Only a few kinds of bond are examined in naming a mode's motion, so it may also stretch others.", "The lines are at their harmonic, transverse frequencies. Stability away from Γ wasn't calculated. Intensities are areas, averaged over directions and for a mole of the formula as it's written. A relative one has the largest as 100, and is null where symmetry forbids the line. Brackets give the direction of the field that is absorbed. Only the main shares of the kinetic energy are given.", "The remaining notes are on the crystal's structure and ground state.", "In our tests on oxides, the gap in r²SCAN with a U missed measured ones by 0.5 eV on average, and was about as often too wide as too narrow.", "r²SCAN+U can choose the wrong magnetic order, or give one to a crystal that really has none."], "caution": "Some of these results are doubtful; see the notes after them.", "values": {"infrared_active_lines": 20, "strongest_line_cm-1": 404, "its_intensity_km_per_mol": 1523, "total_intensity_km_per_mol": 9925, "highest_polar_longitudinal_frequency_cm-1": 756, "lines": [{"frequency_cm-1": 167, "symmetry": "Eu (⊥ c)", "relative_intensity": 0, "raman_active": false, "kinetic_energy": "Sc 58%, O 28%"}, {"frequency_cm-1": 175, "symmetry": "Au (∥ c)", "relative_intensity": 0, "raman_active": false, "kinetic_energy": "Sc 52%, Cr 25%, O 23%"}, {"frequency_cm-1": 216, "symmetry": "Ag", "relative_intensity": null, "raman_active": true, "kinetic_energy": "Sc 91%"}, {"frequency_cm-1": 223, "symmetry": "Eu (⊥ c)", "relative_intensity": 0, "raman_active": false, "kinetic_energy": "Sc 41%, Cr 41%, O 19%"}, {"frequency_cm-1": 237, "symmetry": "Eg", "relative_intensity": null, "raman_active": true, "kinetic_energy": "Sc 89%"}, {"frequency_cm-1": 245, "symmetry": "Au (∥ c)", "relative_intensity": 3, "raman_active": false, "kinetic_energy": "Sc 66%, O 17%, Cr 17%"}, {"frequency_cm-1": 254, "symmetry": "Ag", "relative_intensity": null, "raman_active": true, "kinetic_energy": "Sc 93%"}, {"frequency_cm-1": 274, "symmetry": "Eg", "relative_intensity": null, "raman_active": true, "kinetic_energy": "O 52%, Sc 48%"}, {"frequency_cm-1": 288, "symmetry": "Au (∥ c)", "relative_intensity": 14, "raman_active": false, "kinetic_energy": "Cr 61%, Sc 35%"}, {"frequency_cm-1": 315, "symmetry": "Eu (⊥ c)", "relative_intensity": 80, "raman_active": false, "kinetic_energy": "O 44%, Sc 32%, Cr 24%", "motion": "stretches Sc–O"}, {"frequency_cm-1": 317, "symmetry": "Eg", "relative_intensity": null, "raman_active": true, "kinetic_energy": "O 62%, Sc 38%"}, {"frequency_cm-1": 323, "symmetry": "Ag", "relative_intensity": null, "raman_active": true, "kinetic_energy": "O 66%, Sc 34%", "motion": "stretches Sc–O"}, {"frequency_cm-1": 330, "symmetry": "Eu (⊥ c)", "relative_intensity": 4, "raman_active": false, "kinetic_energy": "Sc 44%, O 39%, Cr 17%"}, {"frequency_cm-1": 336, "symmetry": "Ag", "relative_intensity": null, "raman_active": true, "kinetic_energy": "O 53%, Sc 47%"}, {"frequency_cm-1": 350, "symmetry": "Au (∥ c)", "relative_intensity": 4, "raman_active": false, "kinetic_energy": "O 68%, Sc 29%"}, {"frequency_cm-1": 363, "symmetry": "Eu (⊥ c)", "relative_intensity": 32, "raman_active": false, "kinetic_energy": "O 55%, Sc 31%"}, {"frequency_cm-1": 372, "symmetry": "Eg", "relative_intensity": null, "raman_active": true, "kinetic_energy": "O 65%, Sc 35%", "motion": "stretches Sc–O"}, {"frequency_cm-1": 383, "symmetry": "Au (∥ c)", "relative_intensity": 0, "raman_active": false, "kinetic_energy": "O 89%", "motion": "stretches Sc–O"}, {"frequency_cm-1": 391, "symmetry": "Eg", "relative_intensity": null, "raman_active": true, "kinetic_energy": "Sc 65%, O 35%"}, {"frequency_cm-1": 402, "symmetry": "Ag", "relative_intensity": null, "raman_active": true, "kinetic_energy": "O 91%", "motion": "stretches Sc–O"}, {"frequency_cm-1": 404, "symmetry": "Eu (⊥ c)", "relative_intensity": 100, "raman_active": false, "kinetic_energy": "O 64%, Cr 20%, Sc 16%"}, {"frequency_cm-1": 405, "symmetry": "Au (∥ c)", "relative_intensity": 79, "raman_active": false, "kinetic_energy": "O 71%, Cr 16%"}, {"frequency_cm-1": 420, "symmetry": "Au (∥ c)", "relative_intensity": 10, "raman_active": false, "kinetic_energy": "O 64%, Sc 22%", "motion": "stretches Sc–O"}, {"frequency_cm-1": 421, "symmetry": "Eg", "relative_intensity": null, "raman_active": true, "kinetic_energy": "O 85%, Sc 15%"}, {"frequency_cm-1": 434, "symmetry": "Eu (⊥ c)", "relative_intensity": 93, "raman_active": false, "kinetic_energy": "O 59%, Cr 25%, Sc 16%"}, {"frequency_cm-1": 435, "symmetry": "Ag", "relative_intensity": null, "raman_active": true, "kinetic_energy": "O 83%, Sc 17%"}, {"frequency_cm-1": 447, "symmetry": "Ag", "relative_intensity": null, "raman_active": true, "kinetic_energy": "O 97%", "motion": "stretches Sc–O"}, {"frequency_cm-1": 470, "symmetry": "Eu (⊥ c)", "relative_intensity": 74, "raman_active": false, "kinetic_energy": "O 77%, Cr 18%", "motion": "stretches Sc–O"}, {"frequency_cm-1": 475, "symmetry": "Au (∥ c)", "relative_intensity": 75, "raman_active": false, "kinetic_energy": "O 61%, Cr 21%, Sc 18%", "motion": "stretches Cr–O and Sc–O"}, {"frequency_cm-1": 512, "symmetry": "Eg", "relative_intensity": null, "raman_active": true, "kinetic_energy": "O 94%", "motion": "stretches Sc–O"}, {"frequency_cm-1": 533, "symmetry": "Au (∥ c)", "relative_intensity": 8, "raman_active": false, "kinetic_energy": "O 73%, Cr 19%"}, {"frequency_cm-1": 536, "symmetry": "Eu (⊥ c)", "relative_intensity": 41, "raman_active": false, "kinetic_energy": "O 90%", "motion": "stretches Cr–O and Sc–O"}, {"frequency_cm-1": 569, "symmetry": "Eg", "relative_intensity": null, "raman_active": true, "kinetic_energy": "O 99%", "motion": "stretches Sc–O and Cr–O"}, {"frequency_cm-1": 601, "symmetry": "Au (∥ c)", "relative_intensity": 19, "raman_active": false, "kinetic_energy": "O 96%", "motion": "stretches Sc–O and Cr–O"}, {"frequency_cm-1": 635, "symmetry": "Eu (⊥ c)", "relative_intensity": 15, "raman_active": false, "kinetic_energy": "O 91%", "motion": "stretches Sc–O"}, {"frequency_cm-1": 638, "symmetry": "Eg", "relative_intensity": null, "raman_active": true, "kinetic_energy": "O 97%", "motion": "stretches Sc–O"}, {"frequency_cm-1": 663, "symmetry": "Ag", "relative_intensity": null, "raman_active": true, "kinetic_energy": "O 96%"}, {"frequency_cm-1": 698, "symmetry": "Ag", "relative_intensity": null, "raman_active": true, "kinetic_energy": "O 98%", "motion": "stretches Cr–O and Sc–O"}]}, "structure": {"cell": {"a": 8.773, "c": 10.225}, "sites": [["Sc", "18f", 0.0426, 0.2673, 0.2051], ["Cr", "3a", 0, 0, 0], ["Cr", "3b", 0, 0, 0.5], ["O", "18f", 0.0247, 0.2087, 0.4009], ["O", "18f", 0.0274, 0.1867, 0.8784]], "relaxed_in": "r²SCAN+U (U = 1 eV on Cr)", "starting_structure": "a calculated one from the Alexandria database"}, "ground_state": {"method": "r²SCAN+U", "program": "dft", "energy_above_hull_meV_per_atom": 0, "magnetic_order": "ferromagnetic", "kind_of_order_is_decided_in_this_method": false}, "notes_on_the_results": {"notes": ["The second strongest line, at 434 cm⁻¹, is 93% as strong as the strongest, so a small error could make them change places.", "The Born charges, as means over directions and each element's atoms, are 3.76 for Sc, 3.10 for Cr and −2.40 for O. A line's dipole needn't follow from the mean Born charges, since their principal values run from 2.36 to 3.76 for Cr and from −3.08 to −1.69 for O.", "The remaining notes are on the crystal's structure and ground state.", "The magnetic order is undecided, since the lowest states are too close to rank with confidence.", "The gap depends on the order: in r²SCAN+U and on the same k-points, another state, with opposed spins and no net moment, has a gap that is 0.24 eV wider."]}, "run_times": {"this_property": ["r²SCAN+U finite-difference Γ-point phonons with their ground state (20 atoms, 54 k-points, spin-polarised): 4.8 min on 16 vCPUs (AMD EPYC).", "r²SCAN+U single point with Berry-phase polarisation (20 atoms, 4×4×4 k-mesh, spin-polarised): 70 s on 4 vCPUs (Intel Xeon).", "r²SCAN+U single point with Berry-phase polarisation, 20 runs (20 atoms, 4×4×4 k-mesh, spin-polarised): 37 to 83 s each on 16 vCPUs, summing to 17 min.", "HSE06 single point (20 atoms, 3×3×3 k-mesh, spin-polarised): 19 s on 16 vCPUs (AMD EPYC).", "HSE06 DFPT permittivity and Born charges with their ground state (20 atoms, 3×3×3 k-mesh, spin-polarised): 3.8 min on 32 vCPUs (AMD EPYC).", "Together these used 8.1 vCPU-hours."]}}